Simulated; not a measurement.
{"formula": "TiMnCoSi", "space_group": "F-43m", "property": "piezoelectric response", "method": {"name": "r²SCAN, from the Berry phases and stresses of strained cells, the Born charges and the vibrations at Γ, at 0 K", "program": "dft", "known_error": "In our tests of r²SCAN on three crystals like wurtzite, d₃₃ was 2 to 20% from the measured one, and a soft crystal's coefficients, or those whose electrons' and atoms' parts largely cancel, can be much further off."}, "notes": ["The coefficients are the independent ones of one domain, in Voigt's notation, with x along a and y in the plane of a and b. e is for a held strain, and d for a free crystal. Both change sign in the inverted crystal.", "The remaining notes are on the crystal's structure and ground state.", "r²SCAN puts the magnetic metals Cr, Fe and Co too low in energy beside many of their compounds, so one that has been made can seem unstable, most of all where that element is among its competing phases.", "In an intermetallic compound, boride, carbide or silicide of a transition metal, the gap in r²SCAN can be too wide as well as too narrow."], "values": {"largest_longitudinal_e_C_per_m2": 0.81, "largest_longitudinal_d_pC_per_N": 2.7, "largest_shear_d_pC_per_N": 4.7, "size_of_hydrostatic_d_pC_per_N": 0.0, "largest_longitudinal_g_mV_m_per_N": 5.7, "largest_thickness_coupling_k2_percent": 0.3, "largest_shear_thickness_coupling_k2_percent": 0.7, "largest_clamped_film_e31f_C_per_m2": 0.77, "largest_harvesting_figure_GPa": 1.3, "e_C_per_m2": {"e14": -0.7}, "d_pC_per_N": {"d14": -4.7}, "elastic_constants_GPa": {"C11": 456, "C12": 131, "C44": 149}}, "structure": {"cell": {"a": 5.677}, "sites": [["Ti", "4a", 0, 0, 0], ["Mn", "4c", 0.25, 0.25, 0.25], ["Co", "4d", 0.75, 0.75, 0.75], ["Si", "4b", 0.5, 0.5, 0.5]], "relaxed_in": "r²SCAN", "starting_structure": "a calculated one from the Open Quantum Materials Database"}, "ground_state": {"method": "r²SCAN", "program": "dft", "energy_above_hull_meV_per_atom": 65, "magnetic_order": "none"}, "notes_on_the_results": {"notes": ["The longitudinal e is largest in size along [111], at −0.81 C/m². Of that, −0.49 comes from the electrons with the atoms held, and −0.32 from the atoms' shifts, to which the vibration at 296 cm⁻¹ (57% Co and 38% Ti, by kinetic energy) gives −0.64.", "A plate's most nearly longitudinal thickness vibration has a coupling k² of up to 0.3%, with the plate's normal along [111]. Along it, the static permittivity with the cell held is 53.0, and the stiffness against stretching is 438 GPa. A shear thickness vibration's k² is up to 0.7%, with the normal along [110]. Its motion is along (x, y, z) = (0.00, 0.00, 1.00), with an e of 0.70 C/m² in size and a stiffness at zero field of 149 GPa. The static permittivity along that normal is 53.0.", "In a film that its substrate holds in the plane, the transverse coefficient e₃₁,f, which is the charge on its faces for a stretch in the plane, is up to 0.77 C/m² in size, with the film's normal along (x, y, z) = (0.39, 0.39, 0.83). With that normal, e₃₁,f is +0.77 C/m² for a stretch along (x, y, z) = (0.71, −0.71, 0.00), against +0.13 for one across that. Of the +0.77, +0.47 comes from the electrons with the atoms held, and +0.30 from the atoms' shifts, to which the vibration at 296 cm⁻¹ (57% Co and 38% Ti, by kinetic energy) gives +0.61. The harvesting figure e₃₁,f²/ε is up to 1.3 GPa, with the normal along (x, y, z) = (0.39, 0.39, 0.83), where the film's relative permittivity is 53.2.", "In size, the largest longitudinal d is 2.7 pC/N, along [111]. The largest voltage coefficient g of a plate with electrodes on its faces, which is d over the free crystal's permittivity, both along its normal, is 5.7 mV m/N, along [111]. The largest shear coefficient of any cut is 4.7 pC/N in size, with the field along [001], and the shear in the plane normal to the field. The crystal isn't polar, so an equal pressure on all sides gives no polarisation."]}, "run_times": {"this_property": ["r²SCAN DFPT Γ-point phonons, permittivity and Born charges with their ground state (4 atoms, 9×9×9 k-mesh, further k-points of its own for the field's response): 19 s on 4 vCPUs (Intel Xeon).", "r²SCAN single point with Berry-phase polarisation, 3 runs (4 atoms, 11×11×11 k-mesh): 13 to 28 s each on 4 vCPUs (Intel Xeon), summing to 69 s.", "Together these used 5.9 vCPU-minutes."]}}